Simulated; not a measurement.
{"material": "amorphous Ge₄₀S₂₁Te₂₁Se₁₈", "nominal_atomic_percent": {"Ge": 40.0, "S": 21.0, "Se": 18.0, "Te": 21.0}, "how_its_cells_were_made": "A learned potential (a NEP) cooled 6 melts of about 100 atoms (starting temperature 1200 K) at 0.7 K/ps, under 0.3 GPa, and another, PET-MAD, annealed them. VASP, in r²SCAN+rVV10 without spin, then relaxed each glass's atoms and volume at 0 K. The melts were cooled under a load, which was chosen to bring six trial glasses near their measured densities. So fast a quench leaves more disorder than a real glass has, and the composition may really crystallise or unmix.", "cell": "Number 3 of 6. One cell's values scatter about the glass's.", "atoms_in_the_cell": {"Ge": 40, "S": 21, "Se": 18, "Te": 21}, "structure": {"method": "A learned potential's quench, last relaxed in r²SCAN+rVV10 by our DFT code.", "cubic_cell_side_angstrom": 14.148, "positions_angstrom": {"Ge": [[3.89, 11.04, 6.23], [8.56, 1.27, 10.19], [10.33, 0.81, 2.9], [13.59, 6.52, 7.67], [4.8, 13.05, 7.43], [8.87, 8.83, 7.65], [7.03, 8.5, 9.92], [13.6, 5.65, 4.22], [2.85, 13.2, 0.23], [10.8, 11.78, 0.01], [12.71, 2.1, 9.88], [2.37, 6.7, 12.65], [1.79, 1.42, 3.28], [2.94, 11.01, 10.79], [2.89, 8.65, 1.57], [9.21, 4.89, 1.48], [3.42, 5.13, 2.29], [4.32, 8.27, 12.47], [1.57, 3.76, 7.96], [3.17, 0.58, 6.58], [11.54, 4.15, 3.7], [4.14, 2.71, 5.72], [5.67, 4.54, 6.4], [8.96, 7.03, 12.39], [10.97, 4.56, 12.3], [6.04, 5.35, 13.59], [11.69, 10.86, 7.47], [3.56, 0.79, 11.17], [4.17, 11.18, 3.73], [0.91, 5.84, 10.84], [2.1, 8.71, 8.08], [5.94, 4.7, 8.87], [11.51, 8.2, 5.27], [6.73, 13.8, 12.84], [13.37, 0.79, 5.59], [11.64, 13.31, 9.82], [7.61, 12.69, 2.17], [10.57, 11.46, 4.3], [7.09, 1.76, 8.22], [4.64, 7.8, 4.53]], "S": [[4.92, 7.88, 10.31], [3.9, 10.4, 12.88], [10.29, 12.24, 6.52], [0.18, 2.53, 4.33], [13.56, 4.27, 7.86], [2.55, 5.04, 9.51], [8.12, 9.05, 11.78], [5.06, 2.48, 8.86], [11.54, 6.51, 6.75], [9.42, 5.09, 3.69], [10.83, 6.65, 11.29], [8.08, 6.98, 8.67], [10.71, 9.33, 8.76], [2.55, 4.32, 6.06], [12.84, 9.91, 5.8], [7.25, 1.75, 11.9], [2.69, 7.2, 3.6], [8.86, 13.21, 3.95], [1.02, 7.37, 6.44], [11.73, 0.67, 8.23], [7.24, 10.19, 8.45]], "Se": [[13.19, 11.65, 9.12], [5.73, 9.46, 3.22], [9.45, 7.11, 0.59], [6.97, 4.0, 1.16], [7.9, 3.78, 7.17], [13.75, 7.57, 9.82], [5.3, 13.07, 2.75], [7.87, 0.49, 0.84], [5.82, 7.61, 0.06], [4.49, 8.7, 6.77], [1.72, 11.07, 7.09], [4.57, 0.76, 13.52], [7.56, 5.21, 11.76], [12.51, 0.21, 11.83], [9.14, 8.71, 5.3], [3.92, 2.59, 3.29], [12.32, 7.58, 3.17], [2.09, 13.65, 4.7]], "Te": [[9.11, 12.85, 10.05], [10.28, 3.3, 9.92], [13.2, 11.7, 1.09], [6.93, 14.07, 6.42], [1.76, 10.73, 2.81], [11.34, 10.07, 12.26], [1.38, 1.2, 8.37], [12.49, 13.28, 3.4], [14.07, 10.01, 12.77], [1.6, 13.09, 11.88], [13.69, 4.16, 12.24], [3.6, 4.42, 13.22], [5.1, 12.79, 10.03], [1.09, 1.05, 0.87], [0.72, 4.86, 1.86], [10.32, 0.16, 13.5], [10.9, 2.12, 5.31], [0.57, 7.49, 0.35], [11.36, 3.45, 1.13], [6.41, 5.97, 4.37], [8.63, 10.63, 0.99]]}}, "density": {"method": "The volume that VASP's r²SCAN+rVV10 gave after the learned potential's quench.", "known_error": "It was about 4% under the measured density in 32 chalcogenide glasses and films.", "g_per_cm3": 4.5}, "thermal_conductivity": {"method": "Calculated by the harmonic theory of Allen and Feldman, in r²SCAN+rVV10 without spin, by our plane-wave PAW DFT code. That relaxed the cell's atoms again at its volume, to 0.003 eV/Å, and found its force constants by perturbation theory, at 300 eV and Γ. They were interpolated to 4×4×4 wavevectors, with the long-ranged forces of the Born charges. A mode's diffusivity sums its couplings to the others by the heat flux, and we gave that sum's delta function a Gaussian's standard deviation of 0.43 meV, which is four spacings of the lower half of the modes. The modes have Bose–Einstein statistics, and the structure is frozen at every temperature. Anharmonicity, the long free paths of sound waves, any electrons' heat and a film's interfaces are left out.", "known_error": "It usually reads low, and it failed its check on changes. For about 35 chalcogenide glasses and films at room temperature, it gave a median of about 0.75 of the measured value, and 0.6 to 1.15 for eight in ten. Most bulk selenides read about 0.7, as did Ge₂Sb₂Te₅, the best-measured film, while one laboratory's films and two Te-rich glasses mostly read high. It followed the changes among bulk Ge–Ga–Se glasses, but among like tellurides it did worse than assuming none. Other temperatures are unchecked, and many such glasses soften or crystallise below 600 K.", "at_300_k_w_per_m_k": 0.17, "along_x_y_and_z_at_300_k_w_per_m_k": [0.172, 0.161, 0.179], "by_temperature_w_per_m_k": {"100 K": 0.152, "150 K": 0.162, "200 K": 0.167, "250 K": 0.169, "300 K": 0.17, "400 K": 0.172, "500 K": 0.173, "600 K": 0.173}}, "dielectric_response": {"method": "Perturbation theory in r²SCAN+rVV10 by our DFT code, on one shifted k-point, with the ions' part from the harmonic modes at Γ. One soft mode can dominate that part in a cell.", "known_error": "These weren't checked against measurements, and defect levels in a quenched cell's gap can inflate them. In 99 chalcogenide cells the electronic constant was a median 6% above that of a method in VASP, and the static one 9%. In this cell, the program warned that the k-points may be too few for this response.", "electronic_dielectric_constant": 10.1, "static_dielectric_constant": 16.7, "mean_born_charges_e": {"Ge": 2.26, "S": -1.87, "Se": -1.75, "Te": -0.94}}, "run_times": ["r²SCAN+rVV10 relaxation, perturbation theory with a field and Allen–Feldman sums in our DFT code (100 atoms): 757 s on 16 vCPUs (AMD EPYC)."]}